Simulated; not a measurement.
{"formula": "FePt2", "space_group": "Cmcm", "property": "orbital make-up of the electronic states", "method": {"name": "r²SCAN, with Löwdin's projections of the states", "program": "our DFT code", "known_error": "In our tests on 61 crystals, our DFT code and VASP agreed within 0.05 eV on a centre and 1 point on a share nine times in ten, but another choice of orbitals often changes a share by 10 to 60% of itself, and typically moves a centre by 0.1 eV, or by 0.3 for an early metal's d and 0.7 for a metal's p."}, "notes": ["Our DFT code projects the states on free atoms' orbitals, made orthogonal by Löwdin's method, and our own script averages over energy, so counts and shares are approximate.", "A shell's centre is the mean energy of the middle 80% of its filled states, over all its element's atoms, and its marks are the means around their 10% and 90% points. Its count includes its share of the bonds, so a formally empty shell has one too.", "Energies are from the Fermi level, and states are counted down to −12 eV. A shell may have gaps between its marks, so its centre is a mean and needn't be a level. Weight in a distant band can pull a mark far out, and the centre too.", "Densities of states are of both spins, and are converged to about 5%, except beside narrow peaks and in dips. Those at the Fermi level are averaged over about 0.1 eV, so beside a steep edge they take in its tail.", "The rest of the states lies in shells that aren't named, such as most elements' outer s, or in no orbital, as between the atoms. Most metals' empty p shells aren't projected on, so their neighbours' counts and shares take in part of that weight.", "These states are calculated without spin–orbit coupling, which would split Pt 5d.", "The remaining notes are on the crystal's structure and ground state.", "r²SCAN puts the magnetic metals Cr, Fe and Co too low in energy beside many of their compounds, so one that has been made can seem unstable, most of all where that element is among its competing phases.", "r²SCAN can give a metal moments that are too large, or that the real one lacks, and can choose the wrong order."], "caution": "The crystal's structure or ground state is in some doubt; see the notes after the results.", "values": {"filled_shells": {"Fe 3d": {"electrons_per_atom": 6.4, "centre_eV": -3.7, "lower_mark_eV": -5.8, "upper_mark_eV": -1.0}, "Pt 5d": {"electrons_per_atom": 9.0, "centre_eV": -3.57, "lower_mark_eV": -6.1, "upper_mark_eV": -1.1}}, "states_at_the_fermi_level_per_eV_per_atom": 0.53, "mean_states_per_eV_per_atom_in_ranges_from_the_fermi_level": {"−1.5 to 0 eV": 1.02, "−0.3 to 0 eV": 0.56, "0 to 0.3 eV": 0.55, "0 to 1.5 eV": 0.89}, "shares_at_the_fermi_level_percent": {"Pt 5d": 43, "Fe 3d": 39, "the rest": 18}, "states_at_the_fermi_level_per_eV_per_atom_of_its_element": {"Fe 3d": 0.62, "Pt 5d": 0.34}}, "structure": {"cell": {"a": 2.773, "b": 13.908, "c": 4.516}, "sites": [["Fe", "4c", 0, 0.1047, 0.25], ["Pt", "4c", 0, 0.442, 0.25], ["Pt", "4c", 0, 0.7645, 0.25]], "relaxed_in": "r²SCAN", "starting_structure": "a calculated one from the Alexandria database"}, "ground_state": {"method": "r²SCAN", "program": "our DFT code", "energy_above_hull_meV_per_atom": 36, "magnetic_order": "ferromagnetic"}, "notes_on_the_results": {"notes": ["Within 1.5 eV of the Fermi level the density of states, per eV and atom and averaged over about 0.1 eV, is highest (1.52) at −1.35 eV. Within 1.5 eV of the Fermi level it is lowest (0.52) at +0.05 eV.", "The remaining notes are on the crystal's structure and ground state.", "Another structure of this formula, one from Alexandria in space group I4/mmm, lies 32 meV per atom below the crystal."]}, "run_times": {"this_property": ["Our DFT code, r²SCAN single point with density of states (6 atoms, 1,352 k-points, 8,640-point k-mesh for the density of states, spin-polarised): 92 s on 16 vCPUs (AMD EPYC)."]}}